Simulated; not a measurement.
{"formula": "CaMo6S8", "space_group": "R-3", "property": "optical response and colour of a metal", "method": {"name": "r²SCAN", "program": "dft", "known_error": "In our tests on 21 metals, its reflectance near 633 nm missed the measured one by 4 percentage points in the median, but by 19 to 28 in copper, TiN and AuAl₂, and in an earlier test by 38 in VN."}, "notes": ["The spectrum is that of independent particles, without local fields or spin–orbit coupling. The free electrons' damping isn't calculated, but taken as 0.1 eV. The transitions between bands are smeared by 0.1 eV, and their lifetimes, which would smooth peaks and dips, are left out.", "A reflectance is a flat surface's at normal incidence, and the colour is that of its mirror reflection in daylight. They and ε are means over polarisations. The film is free-standing and has that mean ε, and the sunlight is AM1.5G. The sphere is far smaller than the wavelength, and a value for a range is a mean over photon energy. The dip is the lowest clear local minimum from 390 to 750 nm, and its place is only rough.", "The lowest plasmon is taken as the first energy at which ε₁ rises through zero with an ε₂ under 2, or under 5 if that zero is sharp. The strongest peak of energy loss can lie far higher. Over 8 eV ε₁ often grazes zero, so the plasmon can be many eV wide, and another zero could have counted. Its energy hasn't been tested against measurement."], "values": {"unscreened_plasma_energy_of_free_electrons_eV": 1.55, "least_unscreened_plasma_energy_over_polarisations_eV": 1.48, "polarisation_of_plasmon_and_onset": "along c", "lowest_plasmon_eV": 21.25, "interband_onset_eV": null, "reflectance_percent": {"450 nm": 38, "550 nm": 47, "633 nm": 42, "650 nm": 41}, "permittivity_at_633_nm": {"ε1": 21, "ε2": 6.6}, "dip_in_reflectance": {"wavelength_nm": 460, "reflectance_percent": 38}, "interband_ε2": {"0.5 eV": 13, "0.75 eV": 5.3, "1 eV": 4.0, "1.25 eV": 2.7, "1.5 eV": 1.6, "2 eV": 7.9, "3 eV": 12, "5 eV": 11}, "colour_CIELAB": {"L*": 73, "a*": -3, "b*": 7, "C*": 8}, "sunlight_absorbed_by_an_opaque_piece_percent": 63, "daylight_through_a_10_nm_film_percent": 26, "width_of_hyperbolic_range_eV": 0.0, "absorption_of_a_small_sphere_in_water_um2_per_um3": {"400 to 700 nm": 7.9, "700 to 1350 nm": 1.7}, "mean_interband_ε2_from_800_to_2500_nm": 4.5}, "structure": {"cell": {"a": 9.242, "c": 11.374}, "sites": [["Ca", "3a", 0, 0, 0], ["Mo", "18f", 0.0158, 0.1728, 0.4024], ["S", "6c", 0, 0, 0.2396], ["S", "18f", 0.0068, 0.3777, 0.251]], "relaxed_in": "r²SCAN", "starting_structure": "a calculated one from the Materials Project"}, "ground_state": {"method": "r²SCAN", "program": "dft", "energy_above_hull_meV_per_atom": 0, "magnetic_order": "none"}, "notes_on_the_results": {"notes": ["The free electrons' plasma energy is 1.55 eV (1.5 across c and 1.7 along c). The plasmon is given for light polarised along c, where the crystal conducts best. That polarisation's ε₁ first rises through zero at 0.68 eV, but with an ε₂ of 6.6 that is too damped to count as a plasmon. The lowest zero that is sharp, or has little loss, is the plasmon at 21.25 eV.", "Up to 8 eV, the mean ε₂ of the transitions between bands has a local peak of 18 at 2.3 eV. For light polarised along c, the ε₂ of the transitions between bands is already over 1 at 0.3 eV, the lowest energy that is looked at, so no onset is given. But it falls under 1 higher up. Counting only energies below 5 eV, it stays there longest from 1.40 eV, and that stretch ends at 1.65 eV. A clear window, in which it stays under 1 just above the plasmon, is looked for only where the plasmon lies under 5 eV.", "At 633 nm, depending on the polarisation, it reflects 43% across c and 41% along c, a contrast of 2 points.", "Between 0.5 and 5 eV, a small sphere of it in water absorbs with its most prominent peak at 0.64 eV, where its cross-section for each volume is 6.9 μm² per μm³ and ε is −1.9 + 7.9i for the polarisation that absorbs most. By 5 eV that cross-section has risen further, to 36. The sphere's plasmon needs ε₁ near −3.5 and a small ε₂.", "From 5.48 eV to 5.80 eV, ε₁ is negative for one polarisation and positive for another, and that is the widest of several such stretches. But to count as hyperbolic it has to be larger in size than ε₂ in both, and no such range is 0.05 eV wide. Within that stretch it comes nearest at 5.64 eV, where ε is 1.2 + 11i across c and −0.60 + 10i along c.", "The remaining notes are on the crystal's structure and ground state.", "The ground state's Fermi level lies about 0.3 eV below a gap of about 1.3 eV, with 2 holes between them for every 15 atoms."]}, "run_times": {"this_property": ["r²SCAN single point with independent-particle optics (15 atoms, 250 k-points, 117 empty bands): 57 min on 16 vCPUs (AMD EPYC)."]}}